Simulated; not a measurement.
{"formula": "La2Ir3CuGe4", "space_group": "P-4m2", "property": "band gap", "method": {"name": "HSE06, without phonons or spin–orbit coupling", "program": "dft", "known_error": "In our tests HSE06 closed several narrow gaps, of up to 0.3 eV, and an optical one of 0.75 eV. A zero can also be false where the real crystal has a lower symmetry."}, "values": {"band_gap_eV": 0.0, "band_gap_with_spin_orbit_eV": null}, "structure": {"cell": {"a": 4.323, "c": 10.03}, "sites": [["La", "2g", 0, 0.5, 0.2543], ["Ir", "1a", 0, 0, 0], ["Ir", "2g", 0, 0.5, 0.6255], ["Cu", "1b", 0.5, 0.5, 0], ["Ge", "1c", 0.5, 0.5, 0.5], ["Ge", "1d", 0, 0, 0.5], ["Ge", "2g", 0, 0.5, 0.8711]], "relaxed_in": "r²SCAN", "starting_structure": "a calculated one from the Alexandria database"}, "ground_state": {"method": "r²SCAN", "program": "dft", "energy_above_hull_meV_per_atom": 45, "band_gap_eV": 0.0, "band_gap_with_spin_orbit_eV": 0.0, "magnetic_order": "none"}, "notes_on_the_results": {"notes": ["HSE06 with spin–orbit coupling wasn't run, since so plain a metal would have no gap with it either."]}, "run_times": {"this_property": ["HSE06 single point with band energies (10 atoms, 147 k-points, bands at 8 k-points): 48 s on 16 vCPUs (AMD EPYC)."]}}